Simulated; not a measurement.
{"formula": "ErCoGa5", "space_group": "P4/mmm", "property": "relaxed structure and formation energy", "method": {"name": "r²SCAN", "program": "our DFT code", "known_error": "On compounds of trivalent lanthanides with 4f in the core in our tests, it missed measured volumes by 1.5% and five formation enthalpies by 0.1 eV per atom on average. Its competing phases and elements may have used one too. Put on one zero, their energies agreed within 0.13 meV per atom in nine of ten, but about one magnetic run in fifty ended in another state."}, "notes": ["A learned potential took the relaxation's first steps, and DFT finished it. No distortion of lower symmetry was looked for, except any that an order of spins or orbitals brings, so the crystal may be unstable against one.", "The hull is built from a list of measured and predicted phases of these elements, in the same method. Most of those were relaxed by a learned potential and then loosely by DFT, which in a few left the potential's cell as it was.", "The states at the Fermi level are averaged over about 0.1 eV.", "A label such as Ga1 counts that element's sites, in the structure's order.", "Our list of phases has no other structure of this formula, so none was compared.", "Er is calculated as trivalent, with its 4f electrons held in the core, so their moment and levels are left out. Its PAW file is pslibrary's, regenerated with an added f projector that was set by agreement with VASP.", "Holding 4f in the core leaves false steps in formation energy from one lanthanide to the next. The energy above the hull mostly cancels these steps. r²SCAN puts the magnetic metals Cr, Fe and Co too low in energy beside many of their compounds, so one that has been made can seem unstable, most of all where that element is among its competing phases. In our tests, the formation energies of CoSb, Co₂P, Zr₂Co, HfCo₂, FeGe, FeSi and Cr₃Si lay about 0.1 to 0.2 eV per atom above measured ones, but those of Pt's alloys with Cr or Fe (CrPt₃, FePt, FePt₃ and Fe₃Pt) lay about as far below. A frozen 4f shell overstates the lanthanides' contraction. In our r²SCAN tests against measured cells, insulators' volumes were typically 2% too large with Pr or Nd and 1 to 2% too small with Dy to Tm, against 0.5% too large with Y, La or Lu."], "values": {"formation_energy_eV_per_atom": -0.457, "energy_above_hull_meV_per_atom": 0, "band_gap_eV": 0.0, "states_at_fermi_level_per_eV_per_atom": 0.25, "unenhanced_sommerfeld_coefficient_mJ_per_K2_per_mol_of_atoms": 0.59, "density_g_per_cm3": 8.19, "volume_Å3_per_atom": 16.64, "magnetic_order_without_4f_moments": "none", "dimensions_of_bonding": 3, "is_polar": false, "nearest_neighbours_Å": {"Co–Ga": 2.44, "Er–Ga": 2.94}, "neighbours": {"Er": "12 Ga (4 at 2.94 and 8 at 2.95 Å)", "Co": "8 Ga at 2.44 Å [cube]", "Ga1": "4 Er at 2.94 Å and 8 Ga at 2.95 Å [cuboctahedron]", "Ga2": "2 Co at 2.44 Å, 7 Ga (1 at 2.55, 4 at 2.94 and 2 at 2.95 Å) and 2 Er at 2.95 Å"}, "shortest_distances_of_other_pairs_Å": {"Er–Co": 3.36}, "lowest_mixture_of_other_formulas": [{"formula": "Er4Co3Ga16", "space_group": "P4/mmm", "share_of_atoms": 0.821, "formation_energy_eV_per_atom": -0.514, "structure_is_from": "the Materials Project"}, {"formula": "CoGa3", "space_group": "P4_2/mnm", "share_of_atoms": 0.143, "formation_energy_eV_per_atom": -0.187, "structure_is_from": "the Materials Project"}, {"formula": "Ga", "share_of_atoms": 0.036}], "energy_above_that_mixture_meV_per_atom": -7}, "structure": {"cell": {"a": 4.164, "c": 6.718}, "sites": [["Er", "1a", 0, 0, 0], ["Co", "1b", 0, 0, 0.5], ["Ga", "1c", 0.5, 0.5, 0], ["Ga", "4i", 0, 0.5, 0.3104]], "relaxed_in": "r²SCAN", "before_relaxation": {"source": "a calculated one from the Materials Project", "space_group": "P4/mmm", "cell": {"a": 4.156, "c": 6.72}, "sites": [["Er", "1a", 0, 0, 0], ["Co", "1b", 0, 0, 0.5], ["Ga", "1c", 0.5, 0.5, 0], ["Ga", "4i", 0, 0.5, 0.3101]]}}, "notes_on_the_results": {"notes": ["The formation energy is relative to hcp Er (taken without spin, though weak 5d moments would lower it by about 20 meV per atom), ferromagnetic fcc Co (lower in r²SCAN than its usual form) and α-Ga.", "The relaxed crystal is itself among the listed phases, one from the Materials Project, and the Materials Project or the COD lists a sample in its space group.", "No lower state came from starting with parallel or opposed spins."]}, "run_times": {"relaxation_and_ground_state": ["The learned potential PET-OMat, first guess at the structure, which DFT may not use (7 atoms): 9 s on 4 vCPUs (AMD EPYC).", "Our DFT code, r²SCAN single point, 10 runs: from 8 s (7 atoms, 294 k-points, light settings) to 25 s (14 atoms, 144 k-points, spin-polarised, light settings) on 4 vCPUs (AMD EPYC), summing to 2.6 min.", "Our DFT code, r²SCAN relaxation (7 atoms, 384 k-points, 5 steps): 16 s on 4 vCPUs (AMD EPYC).", "Our DFT code, r²SCAN single point with band energies (7 atoms, 384 k-points, bands at 186 k-points): 16 s on 4 vCPUs (AMD EPYC).", "Together these used 13 vCPU-minutes."]}}